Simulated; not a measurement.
{"formula": "BaNiF6", "space_group": "R-3m", "property": "shifts of the vibrations at Γ with pressure", "method": {"name": "harmonic modes at Γ, from force constants by perturbation theory in r²SCAN+U, in cells with 2% less and more volume, with the shape and atoms relaxed", "program": "The DFT code, with our own scripts for the modes and their slopes", "known_error": "In our tests on 14 insulators without moments, half of 62 measured slopes, all under 10 cm⁻¹ per GPa, were met within 0.4, and nine in ten within 1.1."}, "notes": ["A Grüneisen parameter is −d ln ν/d ln V, and a slope is that times the frequency over the bulk modulus, both at zero pressure and 0 K.", "A line whose frequency is imaginary or zero is given no shift.", "In our tests, two codes' Grüneisen parameters differed by up to 0.15 for lines above 170 cm⁻¹, and mostly by up to 0.4 for those from 90 to 150, and none under 90 was compared. For a line near 90 cm⁻¹ that pressure softens fast, they were −5.9 and −4.4.", "Polar modes are taken at their transverse frequencies.", "A negative frequency is an imaginary one.", "The remaining notes are on the crystal's structure and ground state.", "In a compound of low-spin Fe, Co or Ni without moments, the gap in r²SCAN+U can be too wide as well as too narrow."], "caution": "Some of these results are doubtful; see the notes after them.", "structure": {"cell": {"a": 7.32, "c": 6.966}, "sites": [["Ba", "3a", 0, 0, 0], ["Ni", "3b", 0, 0, 0.5], ["F", "18h", 0.1126, 0.8874, 0.6518]], "relaxed_in": "r²SCAN+U (U = 2.4 eV on Ni)", "starting_structure": "a calculated one from the Materials Project"}, "values": {"highest_mode_slope_cm-1_per_GPa": null, "highest_mode_gruneisen_parameter": null, "least_gruneisen_parameter_of_modes_from_50_cm-1": null, "modes": [{"frequency_cm-1": -44, "symmetry": "A2g", "allowed_in": "neither Raman nor infrared", "gruneisen_parameter": null, "slope_cm-1_per_GPa": null, "kinetic_energy_and_motion": "F 100%; turns NiF₆ groups"}, {"frequency_cm-1": 99, "symmetry": "Eu", "allowed_in": "infrared", "gruneisen_parameter": null, "slope_cm-1_per_GPa": null, "kinetic_energy_and_motion": "Ba 55%, F 31%"}, {"frequency_cm-1": 139, "symmetry": "A2u", "allowed_in": "infrared", "gruneisen_parameter": null, "slope_cm-1_per_GPa": null, "kinetic_energy_and_motion": "Ba 56%, F 31%"}, {"frequency_cm-1": 139, "symmetry": "Eg", "allowed_in": "Raman", "gruneisen_parameter": null, "slope_cm-1_per_GPa": null, "kinetic_energy_and_motion": "F 100%; turns NiF₆ groups"}, {"frequency_cm-1": 260, "symmetry": "A1u", "allowed_in": "neither Raman nor infrared", "gruneisen_parameter": null, "slope_cm-1_per_GPa": null, "kinetic_energy_and_motion": "F 100%; bends NiF₆ groups"}, {"frequency_cm-1": 275, "symmetry": "Eu", "allowed_in": "infrared", "gruneisen_parameter": null, "slope_cm-1_per_GPa": null, "kinetic_energy_and_motion": "F 99%; bends NiF₆ groups"}, {"frequency_cm-1": 307, "symmetry": "Eg", "allowed_in": "Raman", "gruneisen_parameter": null, "slope_cm-1_per_GPa": null, "kinetic_energy_and_motion": "F 100%; bends NiF₆ groups"}, {"frequency_cm-1": 315, "symmetry": "A1g", "allowed_in": "Raman", "gruneisen_parameter": null, "slope_cm-1_per_GPa": null, "kinetic_energy_and_motion": "F 100%; bends NiF₆ groups"}, {"frequency_cm-1": 329, "symmetry": "Eu", "allowed_in": "infrared", "gruneisen_parameter": null, "slope_cm-1_per_GPa": null, "kinetic_energy_and_motion": "F 80%, Ni 20%; bends NiF₆ groups"}, {"frequency_cm-1": 373, "symmetry": "A2u", "allowed_in": "infrared", "gruneisen_parameter": null, "slope_cm-1_per_GPa": null, "kinetic_energy_and_motion": "F 83%, Ni 17%; bends NiF₆ groups"}, {"frequency_cm-1": 534, "symmetry": "Eg", "allowed_in": "Raman", "gruneisen_parameter": null, "slope_cm-1_per_GPa": null, "kinetic_energy_and_motion": "F 100%; stretches Ni–F antisymmetrically"}, {"frequency_cm-1": 591, "symmetry": "A1g", "allowed_in": "Raman", "gruneisen_parameter": null, "slope_cm-1_per_GPa": null, "kinetic_energy_and_motion": "F 100%; stretches Ni–F symmetrically"}, {"frequency_cm-1": 630, "symmetry": "A2u", "allowed_in": "infrared", "gruneisen_parameter": null, "slope_cm-1_per_GPa": null, "kinetic_energy_and_motion": "Ni 51%, F 49%; stretches Ni–F antisymmetrically"}, {"frequency_cm-1": 634, "symmetry": "Eu", "allowed_in": "infrared", "gruneisen_parameter": null, "slope_cm-1_per_GPa": null, "kinetic_energy_and_motion": "F 53%, Ni 47%; stretches Ni–F antisymmetrically"}], "bulk_modulus_GPa": 59, "percent_change_of_axes_for_1_percent_of_volume": {"a": 0.37, "c": 0.26}}, "ground_state": {"method": "r²SCAN+U", "program": "dft", "energy_above_hull_meV_per_atom": 0, "magnetic_order": "none"}, "notes_on_the_results": {"notes": ["An imaginary frequency means that in r²SCAN+U the crystal would distort along that vibration. Moving the atoms along the vibration at 44i cm⁻¹ would lower the space group to R-3.", "No shift counts as a value, since the structure is unstable as calculated.", "Its harmonic spectrum, by frozen waves, has a mode of 44i cm⁻¹ at Γ, so the crystal may distort at 0 K, and all of this is for the undistorted structure.", "The remaining notes are on the crystal's structure and ground state.", "Learned potentials relaxed some other structures of this formula and put them higher, and DFT didn't calculate them, so one may still be lower."]}, "run_times": {"this_property": ["r²SCAN+U relaxation in a fixed cell, 5 runs (8 atoms, 325 k-points): from 10 s (1 step) to 16 s (3 steps) on 4 vCPUs (AMD EPYC), summing to 62 s.", "r²SCAN+U DFPT Γ-point phonons with their ground state, 3 runs (8 atoms, 175 k-points): 13 to 14 s each on 16 vCPUs (AMD EPYC), summing to 41 s.", "Together these used 15 vCPU-minutes."]}}